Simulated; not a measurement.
{"formula": "Hf3ZrAu2", "space_group": "P4mm", "property": "electric field gradients and quadrupole couplings", "method": {"name": "r²SCAN", "program": "dft", "known_error": "These runs use's own PAW data, which differ from the ground state's."}, "notes": ["The gradients are for atoms at rest. Vzz is the tensor's principal value of largest size. A coupling is the size of eQVzz/h, for the isotope's tabulated quadrupole moment Q (Stone, IAEA, INDC(NDS)-0833, 2021). A site's number counts its element's sites in the structure's order.", "Spin–orbit coupling is left out, which can move the gradients at and beside Hf and Au. In our tests it moved some heavy elements' by next to nothing, and Bi's in Bi₂Se₃ by over half."], "caution": "Some of these results are doubtful; see the notes after them.", "structure": {"cell": {"a": 3.244, "c": 11.699}, "sites": [["Hf", "1a", 0, 0, 0], ["Hf", "1a", 0, 0, 0.3208], ["Hf", "1b", 0.5, 0.5, 0.4958], ["Zr", "1b", 0.5, 0.5, 0.8207], ["Au", "1a", 0, 0, 0.6504], ["Au", "1b", 0.5, 0.5, 0.1587]], "relaxed_in": "r²SCAN", "starting_structure": "a calculated one from the Open Quantum Materials Database"}, "values": {"sites": {"Hf1": {"Vzz_1e21_V_per_m2": 1.95, "asymmetry": 0.0, "isotope": "177Hf", "quadrupole_coupling_size_MHz": 159, "highest_NQR_line_MHz": 34.0}, "Hf2": {"Vzz_1e21_V_per_m2": 4.57, "asymmetry": 0.0, "isotope": "177Hf", "quadrupole_coupling_size_MHz": 372, "highest_NQR_line_MHz": 79.8}, "Hf3": {"Vzz_1e21_V_per_m2": 3.93, "asymmetry": 0.0, "isotope": "177Hf", "quadrupole_coupling_size_MHz": 320, "highest_NQR_line_MHz": 68.7}, "Zr": {"Vzz_1e21_V_per_m2": -0.41, "asymmetry": 0.0, "isotope": "91Zr", "quadrupole_coupling_size_MHz": 1.75, "highest_NQR_line_MHz": 0.524}, "Au1": {"Vzz_1e21_V_per_m2": -23.6, "asymmetry": 0.0, "Vzz_axis": "along c", "isotope": "197Au", "quadrupole_coupling_size_MHz": 312, "highest_NQR_line_MHz": 156}, "Au2": {"Vzz_1e21_V_per_m2": -23.7, "asymmetry": 0.0, "Vzz_axis": "along c", "isotope": "197Au", "quadrupole_coupling_size_MHz": 314, "highest_NQR_line_MHz": 157}}}, "ground_state": {"method": "r²SCAN", "program": "dft", "energy_above_hull_meV_per_atom": 1, "magnetic_order": "none"}, "notes_on_the_results": {"notes": ["By Löwdin's projections in the DFT code, Au1's d orbitals hold 9.56 electrons, and dxy + dx²−y² − (dxz + dyz)/2 − dz² is 0.00, with z along the axis of Vzz; Au2's d orbitals hold 9.54 electrons, and dxy + dx²−y² − (dxz + dyz)/2 − dz² is 0.00, with z along the axis of Vzz. These counts move charge from anions to cations, so they compare only between sites with like neighbours, and to about 0.03 electron. A positive imbalance makes Vzz more positive, but uneven p orbitals, which aren't counted, often outweigh it.", "The gradient at Au1 and Au2 is less sure than the known error says. Those of linear gold(I) were 11 to 38% too small, and those of square-planar gold(III) up to 1.9 mm/s off, most of all where the measured one is near zero.", "At Hf1, Hf2, Hf3 and Zr, a coarser mesh of k-points may change the gradient by up to a quarter, or by 0.04 × 10²¹ V/m² where it is small."]}, "run_times": {"this_property": ["r²SCAN single point with electric field gradients (6 atoms, 3,240 k-points): 4.3 min on 4 vCPUs (Intel Xeon).", "r²SCAN single point with electric field gradients on a coarser k-mesh as a check (6 atoms, 1,536 k-points): 54 s on 4 vCPUs (Intel Xeon).", "r²SCAN single point (6 atoms, 726 k-points): 37 s on 4 vCPUs (AMD EPYC).", "Together these used 23 vCPU-minutes."]}}